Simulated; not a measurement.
{"formula": "Cs2CrBr6", "space_group": "Fm-3m", "property": "orbital make-up of the electronic states", "method": {"name": "r²SCAN+U+rVV10 (U = 1 eV on Cr), with Löwdin's projections of the states", "program": "our DFT code", "known_error": "In our tests on eleven compounds of Cr to Ni, VASP's U, which acts on other orbitals than our DFT code's, gave the d states 1 to 9 points more of the valence edge, in one made the lowest empty state another band's, and moved the d states' centre up by up to 0.4 eV and the anion's p down by up to 0.6 in the five where those were compared, while another choice of orbitals often changes a share by 10 to 60% of itself."}, "notes": ["Our DFT code projects the states on free atoms' orbitals, made orthogonal by Löwdin's method, and our own script averages over energy, so counts and shares are approximate.", "A shell's centre is the mean energy of the middle 80% of its filled states, over all its element's atoms, and its marks are the means around their 10% and 90% points. Its count includes its share of the bonds, so a formally empty shell has one too.", "Energies are from the Fermi level, and states are counted down to −17 eV. A shell may have gaps between its marks, so its centre is a mean and needn't be a level. Weight in a distant band can pull a mark far out, and the centre too.", "The U lowers the filled states of the shell that it acts on and raises the empty ones, so these figures depend on its size.", "Densities of states are of both spins, and are converged to about 5%, except beside narrow peaks and in dips. Those at the Fermi level are averaged over about 0.1 eV, so beside a steep edge they take in its tail.", "The empty d shell of Cs isn't projected on, though those of Ca, Sr and Ba are. So the other atoms' figures take in part of that weight, and can read up to about a fifth higher than they would beside one of those three.", "The rest of the states lies in shells that aren't named, such as most elements' outer s, or in no orbital, as between the atoms. Most metals' empty p shells aren't projected on, so their neighbours' counts and shares take in part of that weight.", "These states are calculated without spin–orbit coupling, which would split Br 4p and Cs 5p.", "The remaining notes are on the crystal's structure and ground state.", "r²SCAN+U+rVV10 can choose the wrong magnetic order, or give one to a crystal that really has none."], "caution": "The crystal's structure or ground state is in some doubt; see the notes after the results.", "values": {"filled_shells": {"Cs 5p": {"electrons_per_atom": 6.0, "centre_eV": -6.3, "lower_mark_eV": -6.4, "upper_mark_eV": -6.0}, "Cr 3d": {"electrons_per_atom": 4.5, "centre_eV": -1.77, "lower_mark_eV": -3.4, "upper_mark_eV": -0.3}, "Br 4p": {"electrons_per_atom": 5.4, "centre_eV": -1.27, "lower_mark_eV": -2.8, "upper_mark_eV": -0.2}}, "states_at_the_fermi_level_per_eV_per_atom": 1.05, "mean_states_per_eV_per_atom_in_ranges_from_the_fermi_level": {"−1.5 to 0 eV": 1.48, "−0.3 to 0 eV": 2.35, "0 to 0.3 eV": 0.36, "0 to 1.5 eV": 0.072}, "shares_at_the_fermi_level_percent": {"Br 4p": 97, "Cr 3d": 2, "the rest": 1}, "states_at_the_fermi_level_per_eV_per_atom_of_its_element": {"Cr 3d": 0.16, "Br 4p": 1.53}}, "structure": {"cell": {"a": 10.549}, "sites": [["Cs", "8c", 0.25, 0.25, 0.25], ["Cr", "4a", 0, 0, 0], ["Br", "24e", 0.238, 0, 0]], "relaxed_in": "r²SCAN+U+rVV10 (U = 1 eV on Cr)", "starting_structure": "a calculated one from the Alexandria database"}, "ground_state": {"method": "r²SCAN+U+rVV10", "program": "our DFT code", "energy_above_hull_meV_per_atom": 64, "magnetic_order": "antiferromagnetic", "kind_of_order_is_decided_in_this_method": false}, "notes_on_the_results": {"notes": ["Within 1.5 eV of the Fermi level the density of states, per eV and atom and averaged over about 0.1 eV, is highest (2.78) at −0.25 eV. It stays above half of that from −1.13 to −0.03 eV. Within 1.5 eV of the Fermi level it is lowest (0.000) at +1.35 eV.", "The remaining notes are on the crystal's structure and ground state.", "The magnetic order is undecided, since the lowest states are too close to rank with confidence.", "The electrons with a U may settle in several states, and this is the lowest that a search found in this cell.", "The crystal comes out as a metal with its U, which suits insulators: a U favours moments, and an order of charges or orbitals that would open a gap can be missed."]}, "run_times": {"this_property": ["Our DFT code, r²SCAN+U+rVV10 single point with density of states (18 atoms, 6×6×6 k-mesh, 11×11×11 k-mesh for the density of states, spin-polarised): 50 s on 16 vCPUs (AMD EPYC)."]}}